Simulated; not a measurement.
{"formula": "AsPO5", "space_group": "C2/c", "property": "large polarons", "method": {"name": "r²SCAN, by Fröhlich's model and Feynman's solution of it, from the band masses, the Born charges and the vibrations at Γ", "program": "dft", "known_error": "In our tests on six simple semiconductors and halides, the electrons' coupling lay within 20% of the value that follows from measurements in five (listed by Devreese, arXiv:cond-mat/0004497) and was half of it in CuCl (whose measured phonon we took from memory), and holes, edges of d or f bands and compounds of Pb, Bi or Po weren't tested."}, "notes": ["Spin–orbit coupling is left out. Where an edge is made of the levels of As, other than s levels, it can change that carrier's mass severalfold, and the other values change with the mass.", "Masses are in electron masses, at the polar phonons' energy from each band edge, and α is the Fröhlich coupling. The model leaves out short-range forces, which can trap a carrier whatever its α.", "Here k is in the reciprocal vectors of the cell that is given.", "The remaining notes are on the crystal's structure and ground state.", "The gap in r²SCAN is typically 20 to 30% too narrow, by our tests."], "structure": {"cell": {"a": 6.379, "b": 7.843, "c": 6.536, "beta": 114.58}, "sites": [["As", "4a", 0, 0, 0], ["P", "4e", 0, 0.3256, 0.25], ["O", "4e", 0, 0.9145, 0.25], ["O", "8f", 0.1001, 0.2118, 0.1201], ["O", "8f", 0.1912, 0.439, 0.4137]], "relaxed_in": "r²SCAN", "starting_structure": "a calculated one from the Alexandria database"}, "values": {"electron_frohlich_coupling": 2.26, "electron_polaron_binding_meV": 195, "electron_polaron_mass_m_e": 1.3, "hole_frohlich_coupling": 4.74, "hole_polaron_binding_meV": 424, "hole_polaron_mass_m_e": null, "mean_longitudinal_polar_phonon_meV": 83}, "ground_state": {"method": "r²SCAN", "program": "dft", "energy_above_hull_meV_per_atom": 14, "magnetic_order": "none"}, "notes_on_the_results": {"notes": ["ε∞ is 3.28 and ε₀ is 8.89, and 1/ε∞ − 1/ε₀, as a mean over directions, is 0.191. The longitudinal polar modes that screen most lie between 45 and 147 meV. One mean stands for them only roughly.", "Electrons, at Γ: the conductivity mass is 0.84, and α uses ⟨√m⟩² = 0.80. Summed over the polar modes, α is 2.26, and with a mean phonon of 83 meV the length √(ħ/2mω) is 7.5 Å. The polaron is bound by 195 meV, and its mass is 1.3.", "Holes, at Γ: the conductivity mass is 3.8, and α uses ⟨√m⟩² = 3.6. Summed over the polar modes, α is 4.74, and with a mean phonon of 83 meV the length √(ħ/2mω) is 3.6 Å. The polaron is bound by 424 meV, and its mass is 15. With the band's anisotropy, the coupling adds to the polaron's mass, to first order, as α = 5.38 would in a round band. By direction and band, the masses run from about 1.7 to 6.6 or more, so one mass stands for them only roughly. So heavy a carrier, with so short a length, may really be a small polaron, which this model doesn't describe. Many carriers would lie further from the edge than the band was followed, so the conductivity mass and the polaron's mass are rough. The band is no ellipsoid, and by a rough estimate its warping could change the polaron's mass by a tenth to a fifth. Another valley at a point near k = (0.48, 0, −0.25), 0.05 eV further from the gap, is left out. By another interpolation of the bands, summed over the whole zone with any other valleys, the conductivity mass is about 4.3 instead, so the polaron's mass counts as no value.", "Each band within 0.12 eV of an edge is calculated out to 0.4 Å⁻¹ from it, and interpolated smoothly between the calculated directions. The conductivity mass is from the carriers' mean squared speed in those bands, by Boltzmann's weights. Their kT is set to two fifths of the phonons' energy, so that a parabolic band's current would be carried at that energy.", "For the coupling and the range of masses, a band is taken as a parabola in each direction, which understates α and the polaron's mass where it flattens further out. Where it doesn't reach the phonons' energy, the parabola is fitted where it comes nearest to that, and is rough. In the coupling, a split-off band counts by its Boltzmann factor at 300 K, or is left out if it's over 0.04 eV away and flat in some direction. A polaron's mass is the conductivity mass times the factor that Feynman's whole solution gives for the ellipsoid that best fits its band.", "The remaining notes are on the crystal's structure and ground state.", "The crystal lies 14 meV per atom above another structure of this formula, a measured one (COD 9012344) in space group P2_12_12_1."]}, "run_times": {"this_property": ["r²SCAN DFPT Γ-point phonons, permittivity and Born charges with their ground state (14 atoms, 84 k-points, further k-points of its own for the field's response): 43 s on 16 vCPUs (Intel Xeon).", "r²SCAN single point with band energies (14 atoms, 84 k-points, bands at 105 k-points): 7 s on 16 vCPUs (Intel Xeon).", "r²SCAN single point with band energies, 3 runs (14 atoms, 84 k-points): from 10 s (bands at 8 k-points) to 12 s (bands at 25 k-points) on 4 vCPUs (Intel Xeon), summing to 34 s.", "r²SCAN single point with band energies, 4 runs (14 atoms, 84 k-points): from 7 s (bands at 15 k-points) to 27 s (bands at 169 k-points) on 4 vCPUs (Intel Xeon), summing to 75 s.", "Together these used 21 vCPU-minutes."]}}